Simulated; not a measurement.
{"formula": "TeS7Br2", "space_group": "Pnma", "property": "electric field gradients and quadrupole couplings", "method": {"name": "r²SCAN+rVV10", "program": "dft", "known_error": "In our tests on 74 crystals, 83 quadrupole couplings of various elements lay typically 10% from the measured ones, and within 25% four times in five, though small ones can be far off."}, "notes": ["The gradients are for atoms at rest. Vzz is the tensor's principal value of largest size. A coupling is the size of eQVzz/h, for the isotope's tabulated quadrupole moment Q (Stone, IAEA, INDC(NDS)-0833, 2021). A site's number counts its element's sites in the structure's order.", "Spin–orbit coupling is left out, which can move the gradients at and beside Te. In our tests it moved some heavy elements' by next to nothing, and Bi's in Bi₂Se₃ by over half.", "The remaining notes are on the crystal's structure and ground state.", "In a crystal of molecules, the gap in r²SCAN+rVV10 was typically 35 to 45% narrower than by G₀W₀ in our tests."], "caution": "Some of these results are doubtful; see the notes after them.", "values": {"sites": {"Te": {"Vzz_1e21_V_per_m2": 35.5, "asymmetry": 0.81}, "S1": {"Vzz_1e21_V_per_m2": -25.4, "asymmetry": 0.56, "isotope": "33S", "quadrupole_coupling_size_MHz": 42.7, "highest_NQR_line_MHz": 22.4}, "S2": {"Vzz_1e21_V_per_m2": -26.2, "asymmetry": 0.55, "isotope": "33S", "quadrupole_coupling_size_MHz": 44.0, "highest_NQR_line_MHz": 23.1}, "S3": {"Vzz_1e21_V_per_m2": -24.4, "asymmetry": 0.51, "isotope": "33S", "quadrupole_coupling_size_MHz": 41.0, "highest_NQR_line_MHz": 21.3}, "S4": {"Vzz_1e21_V_per_m2": -24.3, "asymmetry": 0.63, "isotope": "33S", "quadrupole_coupling_size_MHz": 40.7, "highest_NQR_line_MHz": 21.6}, "Br1": {"Vzz_1e21_V_per_m2": 43.9, "asymmetry": 0.07, "Vzz_axis": "towards a neighbouring Te", "isotope": "79Br", "quadrupole_coupling_size_MHz": 328, "highest_NQR_line_MHz": 164}, "Br2": {"Vzz_1e21_V_per_m2": 37.1, "asymmetry": 0.1, "Vzz_axis": "towards a neighbouring Te", "isotope": "79Br", "quadrupole_coupling_size_MHz": 277, "highest_NQR_line_MHz": 139}}}, "structure": {"cell": {"a": 9.39, "b": 8.853, "c": 13.443}, "sites": [["Te", "4c", 0.1888, 0.25, 0.0947], ["S", "4c", 0.2399, 0.25, 0.7287], ["S", "8d", 0.1491, 0.5652, 0.2792], ["S", "8d", 0.1725, 0.535, 0.5234], ["S", "8d", 0.2391, 0.5354, 0.8955], ["Br", "4c", 0.0011, 0.25, 0.9546], ["Br", "4c", 0.4254, 0.25, 0.2107]], "relaxed_in": "r²SCAN+rVV10", "starting_structure": "a calculated one from the Materials Project"}, "ground_state": {"method": "r²SCAN+rVV10", "program": "dft", "energy_above_hull_meV_per_atom": 0, "magnetic_order": "none"}, "notes_on_the_results": {"notes": ["By Löwdin's projections, Br1's p orbital along the axis of Vzz holds 1.49 electrons, and the two across it 1.91 each on average; Br2's p orbital along the axis of Vzz holds 1.57 electrons, and the two across it 1.92 each on average. These counts move charge from anions to cations, so they compare only between sites with like neighbours, and to about 0.03 electron. In our tests such counts followed large changes of a gradient, but not always those of about 10%.", "Where the asymmetry is near 1, Vzz's sign and axis say little.", "The remaining notes are on the crystal's structure and ground state.", "Learned potentials relaxed some other structures of this formula and put them higher, and DFT didn't calculate them, so one may still be lower."]}, "run_times": {"this_property": ["r²SCAN+rVV10 single point with electric field gradients (40 atoms, 36 k-points): 24 s on 16 vCPUs (AMD EPYC).", "r²SCAN+rVV10 single point (40 atoms, 36 k-points): 31 s on 16 vCPUs (AMD EPYC).", "Together these used 15 vCPU-minutes."]}}